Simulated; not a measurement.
{"formula": "Ag2AuZn6", "space_group": "C2/c", "property": "relaxed structure and formation energy", "method": {"name": "r²SCAN", "program": "dft", "known_error": "On alloys and other crystals with few anions or none in our tests, it missed measured formation enthalpies by 0.05 eV per atom and volumes by 1.5% on average. Its competing phases and elements may have used any of our builds. Put on one zero, their energies agreed within 0.13 meV per atom in nine of ten, but about one magnetic run in fifty ended in another state."}, "notes": ["A learned potential took the relaxation's first steps, and DFT finished it. No distortion of lower symmetry was looked for, except any that an order of spins or orbitals brings, so the crystal may be unstable against one.", "The values with spin–orbit coupling rest on a further run, with no atom moved. All the others leave it out.", "The hull is built from a list of measured and predicted phases of these elements, in the same method. Most of those were relaxed by a learned potential and then loosely by DFT, which in a few left the potential's cell as it was.", "In our tests the cohesive energies of 22 transition metals missed by 0.4 eV per atom on average, and a compound carries its elements' errors in proportion.", "The states at the Fermi level are averaged over about 0.1 eV.", "A label such as Zn1 counts that element's sites, in the structure's order.", "The formation energy is relative to fcc Ag, fcc Au and hcp Zn.", "Our list of phases has no other structure of this formula, so none was compared."], "structure": {"cell": {"a": 12.584, "b": 9.282, "c": 4.741, "beta": 97.59}, "sites": [["Ag", "8f", 0.1713, 0.1258, 0.0788], ["Au", "4e", 0, 0.3599, 0.25], ["Zn", "8f", 0.0567, 0.1207, 0.5365], ["Zn", "8f", 0.1078, 0.3801, 0.801], ["Zn", "8f", 0.2188, 0.3738, 0.3726]], "relaxed_in": "r²SCAN", "before_relaxation": {"source": "a calculated one from the Alexandria database", "space_group": "C2/c", "cell": {"a": 13.433, "b": 9.316, "c": 4.706, "beta": 101.42}, "sites": [["Ag", "8f", 0.172, 0.1146, 0.0755], ["Au", "4e", 0, 0.3739, 0.25], ["Zn", "8f", 0.0522, 0.124, 0.527], ["Zn", "8f", 0.1105, 0.3742, 0.809], ["Zn", "8f", 0.2143, 0.37, 0.3653]]}}, "values": {"formation_energy_eV_per_atom": -0.039, "energy_above_hull_meV_per_atom": 69, "cohesive_energy_eV_per_atom": 2.04, "band_gap_eV": 0.0, "states_at_fermi_level_per_eV_per_atom": 0.25, "unenhanced_sommerfeld_coefficient_mJ_per_K2_per_mol_of_atoms": 0.59, "density_g_per_cm3": 9.74, "volume_Å3_per_atom": 15.25, "magnetic_order": "none", "formation_energy_with_spin_orbit_eV_per_atom": -0.044, "band_gap_with_spin_orbit_eV": 0.0, "states_at_fermi_level_with_spin_orbit_per_eV_per_atom": 0.25, "dimensions_of_bonding": 3, "is_polar": false, "nearest_neighbours_Å": {"Zn–Zn": 2.61, "Au–Zn": 2.65, "Ag–Zn": 2.7}, "neighbours": {"Ag": "10 Zn at 2.70 to 2.85 Å and 1 Ag at 3.19 Å", "Au": "10 Zn at 2.65 to 2.79 Å", "Zn1": "5 Zn at 2.63 to 2.90 Å, 1 Au at 2.65 Å and 4 Ag at 2.70 to 2.85 Å", "Zn2": "5 Zn at 2.61 to 2.88 Å, 3 Au (1 at 2.68, 1 at 2.76 and 1 at 2.79 Å) and 2 Ag at 2.76 and 2.77 Å", "Zn3": "5 Zn at 2.61 to 2.88 Å, 4 Ag at 2.70 to 2.78 Å and 1 Au at 2.74 Å"}, "shortest_distances_of_other_pairs_Å": {"Ag–Au": 3.24, "Au–Au": 3.52}, "lowest_mixture_of_other_formulas": [{"formula": "AuZn3", "space_group": "Pm-3n", "share_of_atoms": 0.444, "formation_energy_eV_per_atom": -0.18, "structure_is_from": "the Materials Project"}, {"formula": "Ag6Zn7", "space_group": "R-3m", "share_of_atoms": 0.289, "formation_energy_eV_per_atom": -0.052, "structure_is_from": "Alexandria"}, {"formula": "AgZn2", "space_group": "Fd-3m", "share_of_atoms": 0.267, "formation_energy_eV_per_atom": -0.048, "structure_is_by_analogy": true}], "energy_above_that_mixture_meV_per_atom": 69}, "notes_on_the_results": {"notes": ["No lower state came from starting with parallel spins."]}, "run_times": {"relaxation_and_ground_state": ["The learned potential PET-MAD, first guess at the structure, which DFT may not use (18 atoms): 12 s on 4 vCPUs (AMD EPYC).", "r²SCAN single point (18 atoms, 36 k-points, spin-polarised): 33 s on 4 vCPUs (Intel Xeon).", "r²SCAN single point, 4 runs (18 atoms): from 12 s (120 k-points, light settings) to 20 s (320 k-points) on 16 vCPUs (Intel Xeon), summing to 68 s.", "r²SCAN relaxation, 2 runs (18 atoms): 39 s (147 k-points, 10 steps) and 2.2 min (320 k-points, 16 steps) on 16 vCPUs (Intel Xeon).", "r²SCAN single point with band energies (18 atoms, 175 k-points, bands at 257 k-points): 86 s on 16 vCPUs (Intel Xeon).", "r²SCAN single point with density of states (18 atoms, 75 k-points, 600-point k-mesh for the density of states): 37 s on 16 vCPUs (Intel Xeon).", "r²SCAN+SOC single point with density of states (18 atoms, 75 k-points, 600-point k-mesh for the density of states): 1.7 min on 16 vCPUs (Intel Xeon).", "Together these used 2.1 vCPU-hours."]}}